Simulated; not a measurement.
{"formula": "CePd2In", "space_group": "P6_3/mmc", "property": "magnetic ground state among collinear orders", "method": {"name": "r²SCAN", "program": "dft", "known_error": "On compounds of Ce, Yb and the actinides in our tests, it told rightly whether a magnet has a net moment or is an antiferromagnet in 29 of 41, and gave moments to 30 of 43 that have no magnetic order."}, "notes": ["The moments are spins alone, and a site's is that within a sphere whose radius is about 0.4 of its atom's shortest bond.", "r²SCAN leaves the 4f electron of trivalent Ce at the Fermi level, which can make an insulator a metal. A partly filled 4f shell has several states in r²SCAN, and a calculation can end in one that is up to 0.1 eV per atom above the lowest.", "r²SCAN can give a metal moments that are too large, or that the real one lacks, and can choose the wrong order.", "The moment on Ce is the spin alone, without the orbital moment, which opposes the spin and is usually larger."], "caution": "Some of these results are doubtful; see the notes after them.", "structure": {"cell": {"a": 4.641, "c": 9.219}, "sites": [["Ce", "2c", "1/3", "2/3", 0.25], ["Pd", "4f", "1/3", "2/3", 0.5804], ["In", "2a", 0, 0, 0]], "relaxed_in": "r²SCAN", "starting_structure": "a measured one from the Crystallography Open Database"}, "values": {"magnetic_order": "antiferromagnetic", "kind_of_order_is_decided_in_this_method": false, "net_moment_μB_per_formula_unit": 0.0, "site_moments_μB": {"Ce": [0.95, -0.95]}, "list_of_orders_from_another_structure_or_filling": [{"order": "the ground state's order (spins opposed in 2/3 of the Ce–Ce pairs at 4.65 Å and half at 5.29 Å)", "energy_meV_per_magnetic_atom": -79}, {"order": "spins opposed in none of the Ce–Ce pairs at 4.65 Å and half at 5.29 Å", "energy_meV_per_magnetic_atom": -78}, {"order": "spins opposed in 2/3 of the Ce–Ce pairs at 4.65 Å and 1/3 at 5.29 Å", "energy_meV_per_magnetic_atom": -63}, {"order": "spins opposed in 2/3 of the Ce–Ce pairs at 4.65 Å and 2/3 at 5.29 Å", "energy_meV_per_magnetic_atom": -62}, {"order": "parallel spins", "energy_meV_per_magnetic_atom": 0}]}, "measured": ["The measured magnetic order is antiferromagnetic, at low temperature (quoted by Chiao et al., Journal of Magnetism and Magnetic Materials, 2004).", "A real order can be non-collinear, or repeat over a longer distance than any of the few arrangements that are calculated."], "ground_state": {"method": "r²SCAN", "program": "dft", "energy_above_hull_meV_per_atom": 3}, "notes_on_the_results": {"notes": ["By their coarse meshes of k-points, the list's energies can be several meV off.", "Learned potentials relaxed some other structures of this formula and put them higher, and DFT didn't calculate them, so one may still be lower.", "The magnetic order is undecided, since the lowest states are too close to rank with confidence. One of them has a net moment of 1.1 μB per formula unit, and the values are for another. Spins are opposed in 2/3 of the Ce–Ce pairs at 4.64 Å and in half at 5.33 Å.", "This is the lowest state found from seven collinear starts. The list's distances and energies, per Ce, are from rougher runs with fewer k-points, on the structure to which parallel spins first relaxed. With the two compared states relaxed and with the full k-points, this state lies 0.9 meV per Ce below parallel spins. The list leaves out further states, from +0.6 up.", "Parallel spins gain 80 meV per Ce by a distortion that changes the crystal's symmetry, to which an opposed order led, and the comparison allows for that. Much of that gain may come from another filling of the f orbitals, and not from the atoms' moves.", "The list is from before parallel spins gained 80 meV per Ce, so its differences hold much of that gain, and aren't couplings of the spins."]}}